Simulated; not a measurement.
{"series": "Core levels after adsorption of AlHMe2 on bare silicides and aluminides", "what_changes": "the compound", "about": "These values are gathered from the members' own records, and the series may have further members that aren't given here. A pair of members is compared in the methods that have both. The methods disagree on it if two put it in opposite orders, each by more than any stated margin, and it's otherwise too close to tell if one is within that margin. Signs are counted likewise. A percentage is null where the mean size is within the margin. Agreement between methods doesn't show that they're right.", "quantities": [{"quantity": "Al 2p3/2 binding energy from the Fermi level, in eV", "methods_and_checks": ["Plane-wave PAW DFT in VASP 6.6.1, as the difference of total energies with and without a core hole, corrected on a surface for the hole's periodic images. Each functional takes the same structure, which r²SCAN+rVV10 in our DFT code relaxed, mostly from a learned potential's proposal. Each element's binding energies are tied to one measured line, so the functionals' agreement on their size shows little, and it's their changes between members that test them. The runs have a frozen core, and on our test molecules r²SCAN's 2p shifts of Al, Si, P and S were on average 6 to 7% larger than all-electron PySCF's, by up to 0.6 eV, and some metals' were off by as large a share or more. A small shift whose initial- and final-state parts nearly cancel can be off by a larger one. A member with unlike atoms of an element gives the sort that its note names. Unless the quantity names an element, that atom can be of another element from one member to the next, as the one that binds comes first. Outside metals each face has its own zero, its vacuum level, so a change of binding energy between faces includes that of their potentials, and spectra wouldn't show it as it stands. Members can differ in their site and coverage, and their own records have the known errors."], "members": [{"member": "bare NiSi(010), in the setting Pnma, whose b is the shortest axis", "note": "2p3/2 of Al in AlHMe2, bonded to H and 2 C, and to Si of the surface; its own record has a doubt; its sort is unchecked against measurements", "r²SCAN": 72.55, "RPBE": 72.58, "PBEsol": 72.54}, {"member": "bare NiAl(110)", "note": "2p3/2 of Al in AlHMe2, bonded to H and 2 C, and to 2 Ni of the surface; its own record has a doubt; its sort is unchecked against measurements", "r²SCAN": 72.26, "RPBE": 72.31, "PBEsol": 72.28}, {"member": "bare RuAl(110)", "note": "2p3/2 of Al in AlHMe2, bonded to H and 2 C, and to 2 Ru of the surface; its own record has a doubt; its sort is unchecked against measurements", "r²SCAN": 71.8, "RPBE": 71.88, "PBEsol": 71.83}], "agreement": {"margin": 0.1, "all methods": {"on_each_member's_sign": {"agree": 3, "disagree": 0}, "on_each_pair's_order": {"agree": 3, "disagree": 0}}, "RPBE against r²SCAN": {"on_each_member's_sign": {"agree": 3, "disagree": 0}, "on_each_pair's_order": {"agree": 3, "disagree": 0}, "mean_difference": 0.0533, "mean_absolute_difference_as_percent_of_the_mean_size": 0.1, "mean_absolute_difference_in_changes_between_members_as_percent_of_their_mean_size": 6.7}, "PBEsol against r²SCAN": {"on_each_member's_sign": {"agree": 3, "disagree": 0}, "on_each_pair's_order": {"agree": 3, "disagree": 0}, "mean_difference": 0.0133, "mean_absolute_difference_as_percent_of_the_mean_size": 0.0, "mean_absolute_difference_in_changes_between_members_as_percent_of_their_mean_size": 5.3}}}, {"quantity": "shift from free AlHMe2's Al bonded to H and 2 C, in eV", "methods_and_checks": ["Plane-wave PAW DFT in VASP 6.6.1, as the difference of total energies with and without a core hole, corrected on a surface for the hole's periodic images. Each functional takes the same structure, which r²SCAN+rVV10 in our DFT code relaxed, mostly from a learned potential's proposal. Each element's binding energies are tied to one measured line, so the functionals' agreement on their size shows little, and it's their changes between members that test them. The runs have a frozen core, and on our test molecules r²SCAN's 2p shifts of Al, Si, P and S were on average 6 to 7% larger than all-electron PySCF's, by up to 0.6 eV, and some metals' were off by as large a share or more. A small shift whose initial- and final-state parts nearly cancel can be off by a larger one. A member with unlike atoms of an element gives the sort that its note names. Unless the quantity names an element, that atom can be of another element from one member to the next, as the one that binds comes first. Outside metals each face has its own zero, its vacuum level, so a change of binding energy between faces includes that of their potentials, and spectra wouldn't show it as it stands. Members can differ in their site and coverage, and their own records have the known errors."], "members": [{"member": "bare NiSi(010), in the setting Pnma, whose b is the shortest axis", "note": "2p3/2 of Al in AlHMe2, bonded to H and 2 C, and to Si of the surface; counted from free AlHMe2's Al bonded to H and 2 C; its own record has a doubt; its sort is unchecked against measurements", "r²SCAN": -2.53, "RPBE": -2.63, "PBEsol": -2.5}, {"member": "bare NiAl(110)", "note": "2p3/2 of Al in AlHMe2, bonded to H and 2 C, and to 2 Ni of the surface; counted from free AlHMe2's Al bonded to H and 2 C; its own record has a doubt; its sort is unchecked against measurements", "r²SCAN": -2.72, "RPBE": -2.83, "PBEsol": -2.68}, {"member": "bare RuAl(110)", "note": "2p3/2 of Al in AlHMe2, bonded to H and 2 C, and to 2 Ru of the surface; counted from free AlHMe2's Al bonded to H and 2 C; its own record has a doubt; its sort is unchecked against measurements", "r²SCAN": -3.25, "RPBE": -3.29, "PBEsol": -3.15}], "agreement": {"margin": 0.1, "all methods": {"on_each_member's_sign": {"agree": 3, "disagree": 0}, "on_each_pair's_order": {"agree": 3, "disagree": 0}}, "RPBE against r²SCAN": {"on_each_member's_sign": {"agree": 3, "disagree": 0}, "on_each_pair's_order": {"agree": 3, "disagree": 0}, "mean_difference": -0.0833, "mean_absolute_difference_as_percent_of_the_mean_size": 2.9, "mean_absolute_difference_in_changes_between_members_as_percent_of_their_mean_size": 9.7}, "PBEsol against r²SCAN": {"on_each_member's_sign": {"agree": 3, "disagree": 0}, "on_each_pair's_order": {"agree": 3, "disagree": 0}, "mean_difference": 0.0567, "mean_absolute_difference_as_percent_of_the_mean_size": 2.0, "mean_absolute_difference_in_changes_between_members_as_percent_of_their_mean_size": 9.7}}}, {"quantity": "C 1s binding energy from the Fermi level, in eV", "methods_and_checks": ["Plane-wave PAW DFT in VASP 6.6.1, as the difference of total energies with and without a core hole, corrected on a surface for the hole's periodic images. Each functional takes the same structure, which r²SCAN+rVV10 in our DFT code relaxed, mostly from a learned potential's proposal. Each element's binding energies are tied to one measured line, so the functionals' agreement on their size shows little, and it's their changes between members that test them. The runs have a frozen core, and on our test molecules r²SCAN's 2p shifts of Al, Si, P and S were on average 6 to 7% larger than all-electron PySCF's, by up to 0.6 eV, and some metals' were off by as large a share or more. A small shift whose initial- and final-state parts nearly cancel can be off by a larger one. A member with unlike atoms of an element gives the sort that its note names. Unless the quantity names an element, that atom can be of another element from one member to the next, as the one that binds comes first. Outside metals each face has its own zero, its vacuum level, so a change of binding energy between faces includes that of their potentials, and spectra wouldn't show it as it stands. Members can differ in their site and coverage, and their own records have the known errors."], "members": [{"member": "bare NiSi(010), in the setting Pnma, whose b is the shortest axis", "note": "1s of C in AlHMe2, bonded to 3 H and Al; its own record has a doubt; its sort is unchecked against measurements", "r²SCAN": 283.19, "RPBE": 283.28, "PBEsol": 283.28}, {"member": "bare NiAl(110)", "note": "1s of C in AlHMe2, bonded to 3 H and Al; its own record has a doubt; its sort is unchecked against measurements", "r²SCAN": 282.92, "RPBE": 283.02, "PBEsol": 283.06}, {"member": "bare RuAl(110)", "note": "1s of C in AlHMe2, bonded to 3 H and Al; its own record has a doubt; its sort is unchecked against measurements", "r²SCAN": 282.56, "RPBE": 282.66, "PBEsol": 282.67}], "agreement": {"margin": 0.1, "all methods": {"on_each_member's_sign": {"agree": 3, "disagree": 0}, "on_each_pair's_order": {"agree": 3, "disagree": 0}}, "RPBE against r²SCAN": {"on_each_member's_sign": {"agree": 3, "disagree": 0}, "on_each_pair's_order": {"agree": 3, "disagree": 0}, "mean_difference": 0.0967, "mean_absolute_difference_as_percent_of_the_mean_size": 0.0, "mean_absolute_difference_in_changes_between_members_as_percent_of_their_mean_size": 1.6}, "PBEsol against r²SCAN": {"on_each_member's_sign": {"agree": 3, "disagree": 0}, "on_each_pair's_order": {"agree": 3, "disagree": 0}, "mean_difference": 0.113, "mean_absolute_difference_as_percent_of_the_mean_size": 0.0, "mean_absolute_difference_in_changes_between_members_as_percent_of_their_mean_size": 7.9}}}, {"quantity": "shift from free AlHMe2's C bonded to 3 H and Al, in eV", "methods_and_checks": ["Plane-wave PAW DFT in VASP 6.6.1, as the difference of total energies with and without a core hole, corrected on a surface for the hole's periodic images. Each functional takes the same structure, which r²SCAN+rVV10 in our DFT code relaxed, mostly from a learned potential's proposal. Each element's binding energies are tied to one measured line, so the functionals' agreement on their size shows little, and it's their changes between members that test them. The runs have a frozen core, and on our test molecules r²SCAN's 2p shifts of Al, Si, P and S were on average 6 to 7% larger than all-electron PySCF's, by up to 0.6 eV, and some metals' were off by as large a share or more. A small shift whose initial- and final-state parts nearly cancel can be off by a larger one. A member with unlike atoms of an element gives the sort that its note names. Unless the quantity names an element, that atom can be of another element from one member to the next, as the one that binds comes first. Outside metals each face has its own zero, its vacuum level, so a change of binding energy between faces includes that of their potentials, and spectra wouldn't show it as it stands. Members can differ in their site and coverage, and their own records have the known errors."], "members": [{"member": "bare NiSi(010), in the setting Pnma, whose b is the shortest axis", "note": "1s of C in AlHMe2, bonded to 3 H and Al; counted from free AlHMe2's C bonded to 3 H and Al; its own record has a doubt; its sort is unchecked against measurements", "r²SCAN": -1.74, "RPBE": -1.83, "PBEsol": -1.74}, {"member": "bare NiAl(110)", "note": "1s of C in AlHMe2, bonded to 3 H and Al; counted from free AlHMe2's C bonded to 3 H and Al; its own record has a doubt; its sort is unchecked against measurements", "r²SCAN": -1.91, "RPBE": -2.01, "PBEsol": -1.88}, {"member": "bare RuAl(110)", "note": "1s of C in AlHMe2, bonded to 3 H and Al; counted from free AlHMe2's C bonded to 3 H and Al; its own record has a doubt; its sort is unchecked against measurements", "r²SCAN": -2.35, "RPBE": -2.4, "PBEsol": -2.28}], "agreement": {"margin": 0.1, "all methods": {"on_each_member's_sign": {"agree": 3, "disagree": 0}, "on_each_pair's_order": {"agree": 3, "disagree": 0}}, "RPBE against r²SCAN": {"on_each_member's_sign": {"agree": 3, "disagree": 0}, "on_each_pair's_order": {"agree": 3, "disagree": 0}, "mean_difference": -0.08, "mean_absolute_difference_as_percent_of_the_mean_size": 4.0, "mean_absolute_difference_in_changes_between_members_as_percent_of_their_mean_size": 8.2}, "PBEsol against r²SCAN": {"on_each_member's_sign": {"agree": 3, "disagree": 0}, "on_each_pair's_order": {"agree": 3, "disagree": 0}, "mean_difference": 0.0333, "mean_absolute_difference_as_percent_of_the_mean_size": 1.7, "mean_absolute_difference_in_changes_between_members_as_percent_of_their_mean_size": 11.5}}}, {"quantity": "shift from the substrate's own line, of a surface atom that the species has changed, in eV", "methods_and_checks": ["Plane-wave PAW DFT in VASP 6.6.1, as the difference of total energies with and without a core hole, corrected on a surface for the hole's periodic images. Each functional takes the same structure, which r²SCAN+rVV10 in our DFT code relaxed, mostly from a learned potential's proposal. Each element's binding energies are tied to one measured line, so the functionals' agreement on their size shows little, and it's their changes between members that test them. The runs have a frozen core, and on our test molecules r²SCAN's 2p shifts of Al, Si, P and S were on average 6 to 7% larger than all-electron PySCF's, by up to 0.6 eV, and some metals' were off by as large a share or more. A small shift whose initial- and final-state parts nearly cancel can be off by a larger one. A member with unlike atoms of an element gives the sort that its note names. Unless the quantity names an element, that atom can be of another element from one member to the next, as the one that binds comes first. Outside metals each face has its own zero, its vacuum level, so a change of binding energy between faces includes that of their potentials, and spectra wouldn't show it as it stands. Members can differ in their site and coverage, and their own records have the known errors."], "members": [{"member": "bare NiSi(010), in the setting Pnma, whose b is the shortest axis", "note": "2p3/2 of surface Si bonded to 4 Ni and Si, and to Al of the species; its own record has a doubt; its sort is unchecked against measurements", "r²SCAN": -0.85, "RPBE": -0.82, "PBEsol": -0.77}, {"member": "bare NiAl(110)", "note": "2p3/2 of surface Ni bonded to H, 6 Al and 4 Ni, and to Al of the species; its own record has a doubt; its sort is unchecked against measurements", "r²SCAN": 0.4, "RPBE": 0.35, "PBEsol": 0.34}, {"member": "bare RuAl(110)", "note": "3d5/2 of surface Ru bonded to H, 6 Al and 4 Ru, and to Al of the species; its own record has a doubt; its sort is unchecked against measurements", "r²SCAN": 0.29, "RPBE": 0.27, "PBEsol": 0.24}], "agreement": {"margin": 0.1, "all methods": {"on_each_member's_sign": {"agree": 3, "disagree": 0}, "on_each_pair's_order": {"agree": 2, "disagree": 0, "too_close_to_tell": 1}}, "RPBE against r²SCAN": {"on_each_member's_sign": {"agree": 3, "disagree": 0}, "on_each_pair's_order": {"agree": 2, "disagree": 0, "too_close_to_tell": 1}, "mean_difference": -0.0133, "mean_absolute_difference_as_percent_of_the_mean_size": 6.5, "mean_absolute_difference_in_changes_between_members_as_percent_of_their_mean_size": 6.4}, "PBEsol against r²SCAN": {"on_each_member's_sign": {"agree": 3, "disagree": 0}, "on_each_pair's_order": {"agree": 2, "disagree": 0, "too_close_to_tell": 1}, "mean_difference": -0.01, "mean_absolute_difference_as_percent_of_the_mean_size": 12.3, "mean_absolute_difference_in_changes_between_members_as_percent_of_their_mean_size": 11.2}}}]}